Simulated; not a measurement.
{"formula": "Ba2H2BrCl", "space_group": "P4mm", "property": "relaxed structure and formation energy", "method": {"name": "r²SCAN", "program": "dft", "known_error": "On oxides and halides in our tests, it missed measured formation enthalpies by 0.07 eV per atom and volumes by 1% on average. Its competing phases and elements may have used any of our builds. Put on one zero, their energies agreed within 0.13 meV per atom in nine of ten, but about one magnetic run in fifty ended in another state."}, "notes": ["A learned potential took the relaxation's first steps, and DFT finished it. No distortion of lower symmetry was looked for, except any that an order of spins or orbitals brings, so the crystal may be unstable against one.", "The hull is built from a list of measured and predicted phases of these elements, in the same method. Most of those were relaxed by a learned potential and then loosely by DFT, which in a few left the potential's cell as it was.", "The formation energy leaves out zero-point energy, which matters with so much hydrogen.", "A label such as Ba1 counts that element's sites, in the structure's order.", "The formation energy is relative to bcc Ba, H₂ molecules, solid Br₂ and Cl₂ molecules.", "Our list of phases has no other structure of this formula, so none was compared.", "The gap in r²SCAN is typically 20 to 30% too narrow, by our tests."], "values": {"formation_energy_eV_per_atom": -1.759, "energy_above_hull_meV_per_atom": 6, "cohesive_energy_eV_per_atom": 3.65, "band_gap_eV": 3.69, "gap_is_direct": true, "least_direct_gap_eV": 3.69, "density_g_per_cm3": 4.43, "volume_Å3_per_atom": 24.49, "magnetic_order": "none", "dimensions_of_bonding": 3, "is_polar": true, "nearest_neighbours_Å": {"Ba–H": 2.67, "Ba–Br": 3.32, "Ba–Cl": 3.33}, "neighbours": {"Ba1": "4 H at 2.68 Å, 1 Br at 3.32 Å and 4 Cl at 3.33 Å [1 more Br at 4.02 Å]", "Ba2": "4 H at 2.67 Å, 4 Br at 3.35 Å and 1 Cl at 3.37 Å [1 more Cl at 3.96 Å]", "H": "4 Ba (2 at 2.67 and 2 at 2.68 Å)", "Br": "5 Ba (1 at 3.32 and 4 at 3.35 Å)", "Cl": "5 Ba (4 at 3.33 and 1 at 3.37 Å)"}, "lowest_mixture_of_other_formulas": [{"formula": "BaHBr", "space_group": "P4/nmm", "share_of_atoms": 0.5, "formation_energy_eV_per_atom": -1.671, "structure_is_from": "the Materials Project"}, {"formula": "BaHCl", "space_group": "P4/nmm", "share_of_atoms": 0.5, "formation_energy_eV_per_atom": -1.859, "structure_is_from": "the Materials Project"}], "energy_above_that_mixture_meV_per_atom": 6}, "structure": {"cell": {"a": 4.477, "c": 7.334}, "sites": [["Ba", "1a", 0, 0, 0], ["Ba", "1b", 0.5, 0.5, 0.4], ["H", "2c", 0.5, 0, 0.2009], ["Br", "1a", 0, 0, 0.5479], ["Cl", "1b", 0.5, 0.5, 0.8599]], "relaxed_in": "r²SCAN", "before_relaxation": {"source": "a calculated one from the Open Quantum Materials Database", "space_group": "P4mm", "cell": {"a": 4.489, "c": 7.354}, "sites": [["Ba", "1a", 0, 0, 0], ["Ba", "1b", 0.5, 0.5, 0.3998], ["H", "2c", 0.5, 0, 0.2004], ["Br", "1a", 0, 0, 0.5466], ["Cl", "1b", 0.5, 0.5, 0.8565]]}}, "notes_on_the_results": {"notes": ["Through its 4 H, 1 Br and 4 Cl, Ba1 shares faces with 4 Ba, edges with 8 Ba, and corners with 4 Ba. Through its 4 H, 4 Br and 1 Cl, Ba2 shares faces with 4 Ba, edges with 8 Ba, and corners with 4 Ba.", "No moments survive from a start with parallel spins.", "The band gap is direct, at Z."]}, "run_times": {"relaxation_and_ground_state": ["The learned potential PET-MAD, first guess at the structure, which DFT may not use (6 atoms): 13 s on 4 vCPUs (AMD EPYC).", "r²SCAN single point, 2 runs (6 atoms): 7 s (64 k-points, spin-polarised) and 9 s (294 k-points) on 4 vCPUs (AMD EPYC).", "r²SCAN relaxation (6 atoms, 64 k-points, 4 steps): 7 s on 4 vCPUs (AMD EPYC).", "r²SCAN single point with band energies, 2 runs (6 atoms, 75 k-points): 6 s (bands at 18 k-points) and 12 s (bands at 65 k-points) on 4 vCPUs (AMD EPYC).", "Together these used 3.6 vCPU-minutes."]}}